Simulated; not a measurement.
{"formula": "Ni2RhPt", "space_group": "P4/mmm", "property": "relaxed structure and formation energy", "method": {"name": "r²SCAN", "program": "dft", "known_error": "On magnetic metals in our tests, it missed measured formation enthalpies by 0.08 eV per atom and volumes by 2% on average. Its competing phases and elements may have used any of our builds. Put on one zero, their energies agreed within 0.13 meV per atom in nine of ten, but about one magnetic run in fifty ended in another state."}, "notes": ["A learned potential took the relaxation's first steps, and DFT finished it. No distortion of lower symmetry was looked for, except any that an order of spins or orbitals brings, so the crystal may be unstable against one.", "The values with spin–orbit coupling rest on a further run, with no atom moved and the spins started along c. All the others leave it out.", "The hull is built from a list of measured and predicted phases of these elements, in the same method. Most of those were relaxed by a learned potential and then loosely by DFT, which in a few left the potential's cell as it was.", "In our tests the cohesive energies of 22 transition metals missed by 0.4 eV per atom on average, and a compound carries its elements' errors in proportion.", "The states at the Fermi level are averaged over about 0.1 eV.", "The formation energy is relative to ferromagnetic fcc Ni, fcc Rh and fcc Pt.", "The magnetic orders were compared without spin–orbit coupling, which is strong on Rh, and can change which is lowest.", "r²SCAN can give a metal moments that are too large, or that the real one lacks, and can choose the wrong order."], "structure": {"cell": {"a": 3.783, "c": 3.571}, "sites": [["Ni", "2e", 0, 0.5, 0.5], ["Rh", "1a", 0, 0, 0], ["Pt", "1c", 0.5, 0.5, 0]], "relaxed_in": "r²SCAN", "before_relaxation": {"source": "a calculated one from the Alexandria database", "space_group": "P4/mmm", "cell": {"a": 3.813, "c": 3.573}, "sites": [["Ni", "2e", 0, 0.5, 0.5], ["Rh", "1a", 0, 0, 0], ["Pt", "1c", 0.5, 0.5, 0]]}}, "values": {"formation_energy_eV_per_atom": -0.053, "energy_above_hull_meV_per_atom": 25, "cohesive_energy_eV_per_atom": 5.16, "band_gap_eV": 0.0, "states_at_fermi_level_per_eV_per_atom": 1.18, "unenhanced_sommerfeld_coefficient_mJ_per_K2_per_mol_of_atoms": 2.78, "density_g_per_cm3": 13.49, "volume_Å3_per_atom": 12.78, "magnetic_order": "ferromagnetic", "kind_of_order_is_decided_in_this_method": true, "net_moment_μB_per_formula_unit": 3.09, "formation_energy_with_spin_orbit_eV_per_atom": -0.051, "band_gap_with_spin_orbit_eV": 0.0, "states_at_fermi_level_with_spin_orbit_per_eV_per_atom": 1.22, "dimensions_of_bonding": 3, "is_polar": false, "nearest_neighbours_Å": {"Ni–Pt": 2.6, "Ni–Rh": 2.6}, "neighbours": {"Ni": "4 Rh at 2.60 Å, 4 Pt at 2.60 Å and 4 Ni at 2.68 Å [cuboctahedron]", "Rh": "8 Ni at 2.60 Å and 4 Pt at 2.68 Å [cuboctahedron]", "Pt": "8 Ni at 2.60 Å and 4 Rh at 2.68 Å [cuboctahedron]"}, "shortest_distances_of_other_pairs_Å": {"Rh–Rh": 3.57, "Pt–Pt": 3.57}, "lowest_mixture_of_other_formulas": [{"formula": "Ni3Pt", "space_group": "Pm-3m", "share_of_atoms": 0.5, "formation_energy_eV_per_atom": -0.09, "structure_is_from": "the Materials Project"}, {"formula": "NiPt", "space_group": "P4/mmm", "share_of_atoms": 0.25, "formation_energy_eV_per_atom": -0.132, "structure_is_from": "the Materials Project"}, {"formula": "Rh", "share_of_atoms": 0.25}], "energy_above_that_mixture_meV_per_atom": 25}, "notes_on_the_results": {"notes": ["Another structure of this formula, one built by analogy with a form of Mn₂RhPt, in space group Fm-3m, lies 70 meV per atom above the crystal."]}, "run_times": {"relaxation_and_ground_state": ["The learned potential PET-OMat, first guess at the structure, which DFT may not use (4 atoms): 9 s on 4 vCPUs (Intel Xeon).", "r²SCAN single point, 14 runs: from 9 s (4 atoms, 864 k-points, light settings) to 35 s (8 atoms, 432 k-points, spin-polarised, light settings) on 4 vCPUs (Intel Xeon), summing to 5.0 min.", "r²SCAN single point, 2 runs (8 atoms, spin-polarised): 10 s (432 k-points, light settings) and 28 s (2,028 k-points) on 16 vCPUs (Intel Xeon).", "r²SCAN relaxation (4 atoms, 686 k-points, spin-polarised, 5 steps): 35 s on 4 vCPUs (Intel Xeon).", "r²SCAN relaxation, 3 runs (spin-polarised, 5 steps): from 13 s (8 atoms, 384 k-points) to 21 s (4 atoms, 4,056 k-points) on 16 vCPUs (Intel Xeon), summing to 50 s.", "r²SCAN single point with band energies (4 atoms, 4,056 k-points, bands at 356 k-points, spin-polarised): 15 s on 16 vCPUs (Intel Xeon).", "r²SCAN single point with density of states (4 atoms, 2,662 k-points, spin-polarised): 33 s on 4 vCPUs (Intel Xeon).", "r²SCAN+SOC single point with density of states (4 atoms, 2,662 k-points): 18 s on 16 vCPUs (AMD EPYC).", "Together these used 57 vCPU-minutes."]}}